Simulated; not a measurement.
{"formula": "Y3Rh8In", "space_group": "R3m", "property": "relaxed structure and formation energy", "method": {"name": "r²SCAN", "program": "dft", "known_error": "On alloys and other crystals with few anions or none in our tests, it missed measured formation enthalpies by 0.05 eV per atom and volumes by 1.5% on average. Its competing phases and elements may have used any of our builds. Put on one zero, their energies agreed within 0.13 meV per atom in nine of ten, but about one magnetic run in fifty ended in another state."}, "notes": ["A learned potential took the relaxation's first steps, and DFT finished it. No distortion of lower symmetry was looked for, except any that an order of spins or orbitals brings, so the crystal may be unstable against one.", "The hull is built from a list of measured and predicted phases of these elements, in the same method. Most of those were relaxed by a learned potential and then loosely by DFT, which in a few left the potential's cell as it was.", "In our tests the cohesive energies of 22 transition metals missed by 0.4 eV per atom on average, and a compound carries its elements' errors in proportion.", "The states at the Fermi level are averaged over about 0.1 eV.", "A label such as Y1 counts that element's sites, in the structure's order.", "The formation energy is relative to hcp Y (ferromagnetic in r²SCAN, unlike the real metal; the moments lower that metal by about 40 meV per Y atom), fcc Rh and tetragonal In.", "Our list of phases has no other structure of this formula, so none was compared."], "values": {"formation_energy_eV_per_atom": -0.646, "energy_above_hull_meV_per_atom": 30, "cohesive_energy_eV_per_atom": 5.5, "band_gap_eV": 0.0, "states_at_fermi_level_per_eV_per_atom": 0.87, "unenhanced_sommerfeld_coefficient_mJ_per_K2_per_mol_of_atoms": 2.06, "density_g_per_cm3": 9.64, "volume_Å3_per_atom": 17.29, "magnetic_order": "none", "dimensions_of_bonding": 3, "is_polar": true, "nearest_neighbours_Å": {"Rh–Rh": 2.62, "Y–Rh": 3.01, "Rh–In": 3.04}, "neighbours": {"Y1": "12 Rh (3 at 3.01, 3 at 3.08 and 6 at 3.13 Å), 3 In at 3.19 Å and 1 Y at 3.30 Å", "Y2": "12 Rh (9 at 3.09 and 3 at 3.11 Å) and 4 Y (3 at 3.27 and 1 at 3.30 Å)", "Y3": "12 Rh (6 at 3.04, 3 at 3.11 and 3 at 3.20 Å), 1 In at 3.17 Å and 3 Y at 3.27 Å", "Rh1": "6 Rh (3 at 2.62 and 3 at 2.64 Å), 3 Y at 3.08 Å and 3 In at 3.08 Å [icosahedron]", "Rh2": "6 Rh (3 at 2.64 and 3 at 2.65 Å) and 6 Y (3 at 3.09 and 3 at 3.11 Å) [icosahedron]", "Rh3": "6 Rh (2 at 2.63 and 4 at 2.64 Å), 1 In at 3.04 Å and 5 Y (2 at 3.09, 2 at 3.13 and 1 at 3.20 Å) [icosahedron]", "Rh4": "6 Rh at 2.62 to 2.65 Å, 4 Y (1 at 3.01, 2 at 3.04 and 1 at 3.11 Å) and 2 In at 3.11 Å [icosahedron]", "In": "12 Rh (3 at 3.04, 3 at 3.08 and 6 at 3.11 Å) and 4 Y (1 at 3.17 and 3 at 3.19 Å)"}, "lowest_mixture_of_other_formulas": [{"formula": "YRh3", "space_group": "P6_3/mmc", "share_of_atoms": 0.444, "formation_energy_eV_per_atom": -0.598, "structure_is_from": "the Materials Project"}, {"formula": "YRh2", "space_group": "Fd-3m", "share_of_atoms": 0.333, "formation_energy_eV_per_atom": -0.774, "structure_is_from": "the Materials Project"}, {"formula": "YRh4In3", "space_group": "P4/mmm", "share_of_atoms": 0.222, "formation_energy_eV_per_atom": -0.684, "structure_is_by_analogy": true}], "energy_above_that_mixture_meV_per_atom": 30}, "structure": {"cell": {"a": 5.272, "c": 25.86}, "sites": [["Y", "3a", 0, 0, 0], ["Y", "3a", 0, 0, 0.1277], ["Y", "3a", 0, 0, 0.5075], ["Rh", "3a", 0, 0, 0.3154], ["Rh", "3a", 0, 0, 0.8155], ["Rh", "9b", 0.1672, 0.8328, 0.3986], ["Rh", "9b", 0.167, 0.833, 0.8996], ["In", "3a", 0, 0, 0.63]], "relaxed_in": "r²SCAN", "before_relaxation": {"source": "a calculated one from the Alexandria database", "space_group": "R3m", "cell": {"a": 5.309, "c": 26.174}, "sites": [["Y", "3a", 0, 0, 0], ["Y", "3a", 0, 0, 0.1279], ["Y", "3a", 0, 0, 0.5075], ["Rh", "3a", 0, 0, 0.3155], ["Rh", "3a", 0, 0, 0.8157], ["Rh", "9b", 0.1671, 0.8329, 0.399], ["Rh", "9b", 0.1669, 0.8331, 0.8994], ["In", "3a", 0, 0, 0.6298]]}}, "notes_on_the_results": {"notes": ["No lower state came from starting with parallel or opposed spins."]}, "run_times": {"relaxation_and_ground_state": ["The learned potential PET-MAD, first guess at the structure, which DFT may not use (12 atoms): 11 s on 4 vCPUs (Intel Xeon).", "r²SCAN single point, 21 runs (12 atoms): from 13 s (196 k-points, light settings) to 38 s (196 k-points, spin-polarised, light settings) on 4 vCPUs (AMD EPYC), summing to 10 min.", "r²SCAN single point, 3 runs (12 atoms, 196 k-points, spin-polarised, light settings): 21 to 33 s each on 16 vCPUs (AMD EPYC), summing to 81 s.", "r²SCAN relaxation (12 atoms, 196 k-points, 5 steps): 13 s on 16 vCPUs (AMD EPYC).", "r²SCAN single point with band energies (12 atoms, 256 k-points, bands at 150 k-points): 23 s on 16 vCPUs (AMD EPYC).", "Together these used 72 vCPU-minutes."]}}